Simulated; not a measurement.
{"formula": "La2PdPt3In2", "space_group": "P3m1", "property": "orbital make-up of the electronic states", "method": {"name": "r²SCAN, with Löwdin's projections of the states", "program": "our DFT code", "known_error": "In our tests on 61 crystals, our DFT code and VASP agreed within 0.05 eV on a centre and 1 point on a share nine times in ten, but another choice of orbitals often changes a share by 10 to 60% of itself, and typically moves a centre by 0.1 eV, or by 0.3 for an early metal's d and 0.7 for a metal's p."}, "notes": ["Our DFT code projects the states on free atoms' orbitals, made orthogonal by Löwdin's method, and our own script averages over energy, so counts and shares are approximate.", "A shell's centre is the mean energy of the middle 80% of its filled states, over all its element's atoms, and its marks are the means around their 10% and 90% points. Its count includes its share of the bonds, so a formally empty shell has one too.", "Energies are from the Fermi level, and states are counted down to −12 eV, or −17 for La 5d, In 5s and In 5p. A shell may have gaps between its marks, so its centre is a mean and needn't be a level. Weight in a distant band can pull a mark far out, and the centre too.", "Densities of states are of both spins, and are converged to about 5%, except beside narrow peaks and in dips. Those at the Fermi level are averaged over about 0.1 eV, so beside a steep edge they take in its tail.", "The rest of the states lies in shells that aren't named, such as most elements' outer s, or in no orbital, as between the atoms. Most metals' empty p shells aren't projected on, so their neighbours' counts and shares take in part of that weight.", "The d shell of La is wide enough to take in part of the neighbours' states, so its weight in the filled states and at the Fermi level can be too high.", "The f shell of La is empty in the free atom, so its count is mixed in from other states, and its weight in the filled states and at the Fermi level depends much on the projection.", "These states are calculated without spin–orbit coupling, which would split In 5p and Pt 5d."], "values": {"filled_shells": {"La 5d": {"electrons_per_atom": 2.1, "centre_eV": -2.79, "lower_mark_eV": -5.9, "upper_mark_eV": -0.5}, "La 4f": {"electrons_per_atom": 0.2, "centre_eV": -2.41, "lower_mark_eV": -4.3, "upper_mark_eV": -0.4}, "Pd 4d": {"electrons_per_atom": 9.3, "centre_eV": -3.03, "lower_mark_eV": -4.4, "upper_mark_eV": -1.9}, "Pt 5d": {"electrons_per_atom": 9.0, "centre_eV": -3.18, "lower_mark_eV": -4.5, "upper_mark_eV": -2.0}, "In 5s": {"electrons_per_atom": 1.2, "centre_eV": -6.17, "lower_mark_eV": -7.7, "upper_mark_eV": -1.5}, "In 5p": {"electrons_per_atom": 2.0, "centre_eV": -3.22, "lower_mark_eV": -5.9, "upper_mark_eV": -0.5}}, "states_at_the_fermi_level_per_eV_per_atom": 0.47, "mean_states_per_eV_per_atom_in_ranges_from_the_fermi_level": {"−1.5 to 0 eV": 0.41, "−0.3 to 0 eV": 0.4, "0 to 0.3 eV": 0.52, "0 to 1.5 eV": 0.59}, "shares_at_the_fermi_level_percent": {"In 5p": 33, "La 5d": 28, "Pt 5d": 13, "La 4f": 4, "Pd 4d": 4, "In 5s": 3, "the rest": 16}, "states_at_the_fermi_level_per_eV_per_atom_of_its_element": {"La 5d": 0.52, "La 4f": 0.071, "Pd 4d": 0.14, "Pt 5d": 0.17, "In 5s": 0.052, "In 5p": 0.62}}, "structure": {"cell": {"a": 4.636, "c": 9.484}, "sites": [["La", "1a", 0, 0, 0], ["La", "1b", "1/3", "2/3", 0.4933], ["Pd", "1a", 0, 0, 0.6686], ["Pt", "1a", 0, 0, 0.3342], ["Pt", "1b", "1/3", "2/3", 0.1668], ["Pt", "1b", "1/3", "2/3", 0.8198], ["In", "1c", "2/3", "1/3", 0.2479], ["In", "1c", "2/3", "1/3", 0.7506]], "relaxed_in": "r²SCAN", "starting_structure": "a calculated one from the Open Quantum Materials Database"}, "ground_state": {"method": "r²SCAN", "program": "our DFT code", "energy_above_hull_meV_per_atom": 11, "magnetic_order": "none"}, "notes_on_the_results": {"notes": ["Within 1.5 eV of the Fermi level the density of states, per eV and atom and averaged over about 0.1 eV, is highest (0.79) at +1.10 eV. It stays above half of that from −0.13 to +1.43 eV. Within 1.5 eV of the Fermi level it is lowest (0.34) at the upper end of that range."]}, "run_times": {"this_property": ["Our DFT code, r²SCAN single point with density of states (8 atoms, 324 k-points, 1,792-point k-mesh for the density of states): 28 s on 16 vCPUs (AMD EPYC)."]}}